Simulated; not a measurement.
{"title": "A matched pair for the selective deposition of HfO₂: HfCp₂Me₂, with SiMe₃(NMe₂) as the inhibitor, on W(110) and on Si₃N₄", "precursor": "HfCp₂Me₂ [bis(cyclopentadienyl)dimethylhafnium]", "inhibitor": "SiMe₃(NMe₂) [(dimethylamino)trimethylsilane]", "co-reactant": "H₂O [water]", "series": ["Selective deposition: each precursor, after SiMe₃(NMe₂) [(dimethylamino)trimethylsilane], on two surfaces. The first is bare W(110), and the second is amorphous Si₃N₄ with 4.3 NH₂ and 4.3 NH per nm²", "Selective deposition: HfCp₂Me₂ [bis(cyclopentadienyl)dimethylhafnium], after each inhibitor, on two surfaces. The first is bare W(110), and the second is amorphous Si₃N₄ with 4.3 NH₂ and 4.3 NH per nm²"], "method": "Plane-wave PAW DFT, on periodic slabs. Learned potentials quenched any glass and proposed the poses and paths, and r²SCAN+rVV10 refined the lowest, so it gives the structures, bond lengths and charges. The other functionals' energies are single points on those structures, with hybrids only where the slab has a gap. A lower pose or path may exist, and only a few sorts of first reaction were searched. On a layer those were up to three sorts at what is left of the surface, and one attack on the inhibitor.", "known_errors": "Such calculations failed our test of whether they predict a measured selectivity. A kinetic rule, which we fixed beforehand, turned their energies into a call of growth on one surface, on the other, or with no selectivity. It was right for 22 of 50 published cases (44%), where always saying “no selectivity” is right for 25. Of the 25 selective cases it got 6 and had 3 backwards, and it called 9 of the other 25 selective. Where all the functionals agreed it was right for 19 of 38. On 24 further cases it got 11, as does that same guess. This tests the slabs, the energies and that rule together, and says nothing of any one energy's accuracy. The simpler comparisons of rates that are given here weren't tested themselves, and neither they nor the methods' agreement should be read as a forecast of whether or where a film grows. Each surface is one small, ideal patch, which is taken to stay as it is. A rate is that of the most reactive site that was found, however scarce, so a face with few such sites can seem as reactive as one with many. Steps, grain boundaries, dirt, later reactions, the precursor's decomposition in the gas and the growth of nuclei are left out, so a ratio of first steps' rates isn't a film's selectivity. This method's transition states missed our check against measurements: r²SCAN+rVV10 put 18 of 19, mostly of small molecules on silicon and metals, lower against the gas than experiments do, and was off by 0.38 eV on average (76% of their mean size, or 3.7 decades in a rate at 250 °C), and rev-vdW-DF2 by 0.30 eV (59%). A second check judged r²SCAN+rVV10's mean errors by pass marks that we fixed beforehand. Its measurements are mostly of small molecules, and its desorptions mostly of weakly bound ones, near 200 K. The 55 free-energy barriers to desorption from metals were 22% off, mostly too high, which passes, but is no better than guessing one value for all (rev-vdW-DF2 was 30% off, mostly too low, and misses). Without Au and Ag r²SCAN+rVV10's error is 32%, which would miss. The 31 on bare oxides and graphite were 18% off, which passes (rev-vdW-DF2 was 29% off, and misses). The 20 prefactors of desorption were 1.5 decades off, mostly too high, which only just passes, but is no better than guessing one value for all. The 16 free-energy barriers to a first reaction on metals were 26% off, mostly too low, which misses (rev-vdW-DF2 was 26% off, mostly too low, and misses). The 14 free-energy barriers to a layer's decomposition on metals were 51% off, mostly too high, which misses, and is no better than guessing one value for all (rev-vdW-DF2 was 50% off, and misses). The worst was four times too high, in a perfect layer that left its fragments no free site, and 3 more layers gave no value. The 10 chances that a precursor reacts at a collision were 4.2 decades off, too high in 8, which misses, and is no better than guessing one value for all (rev-vdW-DF2 was 4.0 decades off, too high in 8, and misses). About half of those references are our estimates from the dose that saturates a face, whereas the calculation is for its best site. The 12 chances that H₂ or CH₄ reacts at a collision with a metal were 1.6 decades off, too high in 12, which passes (rev-vdW-DF2 was 1.0 decades off, too high in 10, and passes). The 43 full layers' densities were 27% off, which misses. On metals the outcome was right for 42 of 43 molecules that react on heating, and 18 of 27 that leave whole, which misses. Another 5 of its slowest cases hadn't ended. No rate was checked for a precursor of Mo, Ru or Hf, on a native oxide, or for any precursor on a layer. The Si₃N₄ slab isn't in its lowest form. The values here count from the slab as it was prepared, unless they say otherwise.", "definitions": "Energies are electronic ones, in eV, with no zero-point term. A binding energy, a top and a reaction energy count from the surface and the molecule apart, and are negative where they lie lower. A reaction's top is its highest saddle, or what stands in for one, and its products may lie higher still. Its barrier is that top above the whole molecule's bound state, as it's given. No barrier was searched between that state and the gas or a path's start, so the desorption barrier is taken as the binding's size. A reaction's values are those of the site where its path was followed, and its product may lie lower at another. A table of the fastest reaction's rates takes each method's own fastest at each temperature. But on a layer each reaction's way in from the gas was followed too, and gives the top where it's the harder step. A layer's loss counts from the intact layer, with any co-reactant apart. It's that of one of the better-held molecules, so a weaker one may go sooner, and the last ones later. A method that has no value for it is given r²SCAN+rVV10's in the fates. Those and the uptakes are a freshly dosed layer's, before any co-reactant. A star marks what is bound to the surface, and ·H a molecule or ligand that has taken up a hydrogen.", "rates": {"about": "Rates are by transition-state theory, from each named method's energies on r²SCAN+rVV10's structures, with a value for each temperature. The spread is the range of the methods' logarithms. rev-vdW-DF2 and optB88-vdW are close kin, so their agreement shows little. Gases are ideal, with their translation, rigid rotation, symmetry number and spin. Calculated vibrations are r²SCAN+rVV10's harmonic ones, of the whole molecule and of the surface's light atoms that it engages. A small imaginary one counts as real, and any under 50 cm⁻¹ is raised to that. Estimated vibrations come from a rule of ours, which turns a gas's rigid motions into soft vibrations and is fitted to calculated ones, so their prefactors are only typical ones. On 919 calculated states, most of them outside that fit, it misses the free energy's thermal part by 12% on average (about 13-fold in a rate at 280 °C), and by far more with bulky ligands, so it's shifted to match a like calculated state where there is one. For a bulky precursor that is bonded or reacting on an insulator's layer, that shift instead comes from fits of ours to how tightly its structure is held, made on about 4,000 calculated states. With each face left out in turn, they miss those states' thermal part by 5% on average (about threefold in a rate at 250 °C). They're less sure in the most crowded states, and at a top that is no saddle. On a conductor's layer the same fits are used, and are less sure, since they were made on insulators. They're corrected there by half of their mean miss on the clean face, for that precursor or else for others. Every site is taken to cover 0.2 nm², to match the calculated one, to ignore its neighbours and to trap each molecule that strikes it while it's empty. Desorption follows from that by detailed balance. “At once” marks a constant over kT/h, about 10¹³ s⁻¹, where this theory fails and no spread is given. A reaction's rate is how fast an unreacted site is converted for good, if that were its only reaction. A product can fall back until its by-product leaves, or until a further step uses it up, which is assumed to take a second. Only the time that a site spends unreacted is counted, so a rate can exceed that step's. A reaction with no barrier, whose product lies below the bound molecule, is taken straight from the gas, with no wait as that molecule, so its rate is an upper limit. A layer's group that leaves as a molecule counts as lost only once it's in the gas. An H atom that splits off an arriving molecule on a metal is assumed not to return. The rate includes the wait for a molecule, so it can't exceed the collisions, and methods that all reach that limit may still differ on the barrier. Tunnelling, other conformers and a weakly bound molecule's free gliding are left out, so the spread isn't the whole error. These are single steps on an ideal face, and not rates of growth.", "celsius": [150, 250, 350], "pressures_Pa": {"precursor": 10, "inhibitor": 100, "co-reactant": 100}}, "surfaces": {"W(110)": {"is": "bare W(110)", "work_function_eV": {"r²SCAN+rVV10": 4.99}}, "Si₃N₄": {"is": "amorphous Si₃N₄ with 4.3 NH₂ and 4.3 NH per nm²", "note": "This is one patch of 1.2 nm² of one glass, whose sites differ from each other and from other patches'. Its top has tetrahedra that share an edge, which may be unusually reactive.", "slab's_band_edges_from_the_vacuum_eV": {"r²SCAN+rVV10": {"highest_filled": -4.53, "lowest_empty": -0.76}, "HSE06-D3(BJ)": {"highest_filled": -5.15, "lowest_empty": -0.75}}}}, "precursor_on_the_clean_surfaces": {"Si₃N₄": {"cell": "1.16 nm², 105 atoms before the gas, 1×1 k-points and 510 eV", "whole_molecule": {"held_by": "no bond or hydrogen bond, going by distances", "shortest_distances_Å": {"its C to the face's H": 2.35}, "bader_charge_of_the_bound_molecule_e": 0.0, "binding_energy_eV": {"r²SCAN+rVV10": -0.86, "rev-vdW-DF2": -0.73, "optB88-vdW": -0.98, "HSE06-D3(BJ)": -0.98, "ωB97M-V": -0.98, "spread": "0.25 eV (29%)"}, "vibrations": "calculated", "desorption": {"log10_prefactor_per_second_at_250_C": 17.7, "log10_rate_constant_per_second": {"r²SCAN+rVV10": [8.7, 10.4, 11.6], "rev-vdW-DF2": [10.3, 11.7, 12.7], "optB88-vdW": [7.3, 9.3, 10.6], "HSE06-D3(BJ)": [7.3, 9.3, 10.6], "ωB97M-V": [7.4, 9.4, 10.7], "spread": [3.0, 2.1]}}}, "fastest_reaction_by_r²SCAN+rVV10_at_250_C": {"equation": "N–H* + HfCp₂Me₂ → N–Hf(C₅H₅)₂Me* + CH₄", "sort": "exchange of its Me with the face's N–H", "lengths_at_its_top_Å": {"N–H, parting": 1.29, "Hf–C, parting": 2.62, "H–C, forming": 1.43, "Hf–N, forming": 2.3}, "reaction_energy_with_the_by_product_in_the_gas_eV": {"r²SCAN+rVV10": -1.81, "rev-vdW-DF2": -1.7, "optB88-vdW": -1.92, "HSE06-D3(BJ)": -1.97, "ωB97M-V": -1.87, "spread": "0.27 eV (15%)"}, "desorption_barrier_of_the_by_product_eV": {"r²SCAN+rVV10": 0.2, "rev-vdW-DF2": 0.18, "optB88-vdW": 0.26, "HSE06-D3(BJ)": 0.21, "ωB97M-V": 0.22, "spread": "0.08 eV (40%)"}, "vibrations": "calculated", "log10_prefactor_per_second_at_250_C": 10.8}, "other_reactions": [{"equation": "N–H* + HfCp₂Me₂ → N–Hf(C₅H₅)Me₂* + CpH", "doubts": ["Its top is the highest structure on the lowest way through all that DFT's search calculated, and may be no true saddle."], "r²SCAN+rVV10": {"reaction_energy_with_the_by_product_in_the_gas_eV": 0.52, "the_same_with_the_product_settled_to_a_lower_form_which_the_rates_do_not_use_eV": 0.32}}]}}, "inhibitor_on_the_clean_surfaces": {"W(110)": {"cell": "1.13 nm², 64 atoms before the gas, 3×3 k-points and 510 eV", "whole_molecule": {"held_by": "1 bond between its N and the face's W", "shortest_distances_Å": {"its N to the face's W": 2.41}, "its_most_stretched_bond": "Si–N, by 6%", "bader_charge_of_the_bound_molecule_e": -0.08, "binding_energy_eV": {"r²SCAN+rVV10": -1.38, "rev-vdW-DF2": -1.11, "optB88-vdW": -1.14, "spread": "0.27 eV (20%)"}, "vibrations": "calculated", "desorption": {"log10_prefactor_per_second_at_250_C": 19.1, "log10_rate_constant_per_second": {"r²SCAN+rVV10": [3.1, 6.2, 8.3], "rev-vdW-DF2": [6.4, 8.8, 10.5], "optB88-vdW": [6.1, 8.6, 10.2], "spread": [3.3, 2.6, 2.2]}}}, "fastest_reaction_by_r²SCAN+rVV10_at_250_C": {"equation": "SiMe₃(NMe₂) → C₅H₁₄NSi* + H*, by C–H scission", "doubts": ["Some of these results are doubtful; see the notes after them."], "sort": "scission of one of its C–H bonds", "lengths_at_its_top_Å": {"C–H, parting": 1.39}, "bader_charge_of_the_gas's_atoms_at_its_end_e": -1.13, "barrier_eV": {"r²SCAN+rVV10": 0.32, "rev-vdW-DF2": 0.34, "optB88-vdW": 0.43, "spread": "0.11 eV (34%)"}, "top_eV": {"r²SCAN+rVV10": -1.06, "rev-vdW-DF2": -0.76, "optB88-vdW": -0.7, "spread": "0.36 eV (34%)"}, "vibrations": "calculated", "log10_prefactor_per_second_at_250_C": 12.1, "notes_on_the_results": {"doubts": ["Its reaction energy is that of a lower form of the product, to which no way was calculated."]}}, "log10_rate_of_the_fastest_reaction_per_site_per_second": {"r²SCAN+rVV10": [5.4, 5.3, 5.3], "rev-vdW-DF2": [5.4, 5.3, 4.8], "optB88-vdW": [5.4, 5.2, 4.4], "spread": [0.0, 0.1, 0.9]}, "other_reactions": [{"equation": "SiMe₃(NMe₂) → SiMe₃* + NMe₂*", "doubts": ["Some of these results are doubtful; see the notes after them."], "notes_on_the_results": {"doubts": ["No path was found.", "On its path the molecule comes near its periodic image, so the values include that contact."]}}]}, "Si₃N₄": {"cell": "1.16 nm², 105 atoms before the gas, 1×1 k-points and 510 eV", "whole_molecule": {"held_by": "1 hydrogen bond between its N and the face's H", "shortest_distances_Å": {"its N to the face's H": 2.12}, "bader_charge_of_the_bound_molecule_e": 0.01, "binding_energy_eV": {"r²SCAN+rVV10": -0.71, "rev-vdW-DF2": -0.63, "optB88-vdW": -0.85, "HSE06-D3(BJ)": -0.76, "ωB97M-V": -0.79, "spread": "0.22 eV (31%)"}, "vibrations": "calculated", "desorption": {"log10_prefactor_per_second_at_250_C": 17.7, "log10_rate_constant_per_second": {"r²SCAN+rVV10": [10.6, 12.0, 12.9], "rev-vdW-DF2": [12.8, "at once"], "optB88-vdW": [9.0, 10.7, 11.8], "HSE06-D3(BJ)": [10.0, 12.5], "ωB97M-V": [9.7, 11.3, 12.3]}}}, "fastest_reaction_by_r²SCAN+rVV10_at_250_C": {"equation": "N–H* + SiMe₃(NMe₂) → N–SiMe₃* + HNMe₂", "sort": "exchange of its NMe₂ with the face's N–H", "lengths_at_its_top_Å": {"N–H, parting": 1.58, "H–N, forming": 1.1, "Si–N, forming": 2.41}, "barrier_eV": {"r²SCAN+rVV10": 1.38, "rev-vdW-DF2": 1.32, "optB88-vdW": 1.37, "HSE06-D3(BJ)": 1.37, "ωB97M-V": 1.45, "spread": "0.13 eV (9%)"}, "top_eV": {"r²SCAN+rVV10": 0.67, "rev-vdW-DF2": 0.69, "optB88-vdW": 0.52, "HSE06-D3(BJ)": 0.61, "ωB97M-V": 0.66, "spread": "0.17 eV (25%)"}, "reaction_energy_with_the_by_product_in_the_gas_eV": {"r²SCAN+rVV10": -0.42, "rev-vdW-DF2": -0.34, "optB88-vdW": -0.43, "HSE06-D3(BJ)": -0.54, "ωB97M-V": -0.44, "spread": "0.20 eV (48%)"}, "desorption_barrier_of_the_by_product_eV": {"r²SCAN+rVV10": 0.5, "rev-vdW-DF2": 0.45, "optB88-vdW": 0.59, "HSE06-D3(BJ)": 0.53, "ωB97M-V": 0.55, "spread": "0.14 eV (28%)"}, "vibrations": "calculated", "log10_prefactor_per_second_at_250_C": 11.4}, "log10_rate_of_the_fastest_reaction_per_site_per_second": {"r²SCAN+rVV10": [-9.9, -8.2, -7.1], "rev-vdW-DF2": [-10.1, -8.4, -7.2], "optB88-vdW": [-8.0, -6.8, -5.9], "HSE06-D3(BJ)": [-9.2, -7.7, -6.6], "ωB97M-V": [-9.8, -8.1, -7.0], "spread": [2.1, 1.6, 1.3]}}}, "inhibitor_layers": {"W(110)": {"form": "a layer of SiC₅H₁₄N from SiMe₃(NMe₂), held by C–W and N–W bonds (SiMe₃(NMe₂) → SiC₅H₁₄N* + ½ H₂)", "molecules_in_the_cell": 3, "molecules_per_nm2": 2.0, "height_Å": 5.4, "bonds_to_the_face": {"Si–W": {"for_each_molecule": 0.3, "mean_Å": 3.18}, "C–W": {"for_each_molecule": 2.3, "mean_Å": 2.36}, "N–W": {"for_each_molecule": 1.0}}, "share_of_the_face_hidden_from_above": 0.84, "widest_opening_from_above_Å": 1.4, "widest_opening_with_one_missing_Å": 7.0, "energy_of_adding_the_first_eV": {"r²SCAN+rVV10": -1.63, "rev-vdW-DF2": -1.39, "optB88-vdW": -1.34, "spread": "0.29 eV (18%)"}, "loss_by_heat": {"equation": "C₅H₁₄NSi* → CH₂* + C₄H₁₂NSi*", "doubts": ["Only the scission of one of each molecule's Si–C bonds was searched. Its other bonds may part far sooner.", "Some of these results are doubtful; see the notes after them."], "top_eV": {"r²SCAN+rVV10": 0.15, "rev-vdW-DF2": 0.16, "optB88-vdW": 0.23, "spread": "0.08 eV (53%)"}, "vibrations": "calculated and estimated", "log10_rate_of_crossing_its_top_per_molecule_per_second": {"r²SCAN+rVV10": [10.7, 11.0, 11.3], "rev-vdW-DF2": [10.5, 10.9, 11.1], "optB88-vdW": [9.7, 10.2, 10.6], "spread": [1.0, 0.8, 0.7]}, "notes_on_the_results": {"doubts": ["By r²SCAN+rVV10 at 250 °C its product mostly falls back, so its rate of crossing is an upper limit on its decomposing by this path.", "In C₅H₁₄NSi* → CH₂* + C₄H₁₂NSi* nothing was followed to the gas. Its products lie where the path ended, which may be far above their lowest places. So the molecule may decompose nearly as fast as it crosses that top."]}}, "loss_by_H₂O": {"equation": "C₅H₁₄NSi* + H₂O → SiMe₃(NMe₂) + OH*", "doubts": ["Some of these results are doubtful; see the notes after them."], "top_eV": {"r²SCAN+rVV10": 0.29, "rev-vdW-DF2": 0.3, "optB88-vdW": 0.22, "spread": "0.08 eV (28%)"}, "reaction_energy_with_the_by_product_in_the_gas_eV": {"r²SCAN+rVV10": 0.43, "rev-vdW-DF2": 0.32, "optB88-vdW": 0.3, "spread": "0.13 eV (30%)"}, "the_same_with_the_product_settled_to_a_lower_form_which_the_rates_do_not_use_eV": {"r²SCAN+rVV10": 0.1, "rev-vdW-DF2": 0.02, "optB88-vdW": 0.02, "spread": "0.08 eV (80%)"}, "vibrations": "calculated", "log10_rate_per_molecule_per_second": {"r²SCAN+rVV10": [-1.4, -0.8, -0.4], "rev-vdW-DF2": [-1.6, -1.0, -0.5], "optB88-vdW": [-0.6, -0.1, 0.2], "spread": [1.0, 0.9, 0.7]}, "notes_on_the_results": {"doubts": ["The layer is crowded, in that its weakest molecule gains 0.3 eV less than a lone one in r²SCAN+rVV10. Any one molecule's loss can relieve that, so a fast loss may only thin the layer."]}}}, "Si₃N₄": {"no_layer": "No layer was built, since by r²SCAN+rVV10 the whole molecule leaves within a second even at 100 °C, and no reaction that was found would leave a lasting product within an hour at 1 kPa and up to 400 °C."}}, "precursor_on_a_layer_with_one_molecule_missing": {"W(110)": {"note": "These take the layer as given, though r²SCAN+rVV10 doesn't show it to stay at 150 or 250 or 350 °C.", "cell": "1.48 nm², with 126 atoms in the slab and its layer, 2×2 k-points and a cutoff of 510 eV", "not_searched": ["No further reaction was searched, since in the learned potential the precursor reacts freely with the face itself."], "whole_molecule": {"held_by": "bonding of its C to the face's W", "shortest_distances_Å": {"its C to the face's W": 2.15}, "height_of_its_Hf_above_the_undisturbed_layer's_highest_heavy_atom_Å": -0.5, "bader_charge_of_the_bound_molecule_e": -1.17, "binding_energy_eV": {"r²SCAN+rVV10": -1.9, "rev-vdW-DF2": -1.6, "optB88-vdW": -1.55, "spread": "0.35 eV (18%)"}, "vibrations": "estimated", "desorption": {"log10_prefactor_per_second_at_250_C": 19.6, "log10_rate_constant_per_second": {"r²SCAN+rVV10": [-2.8, 1.5, 4.4], "rev-vdW-DF2": [0.8, 4.4, 6.9], "optB88-vdW": [1.3, 4.9, 7.2], "spread": [4.1, 3.4, 2.8]}}}, "fastest_reaction_by_r²SCAN+rVV10_at_250_C": {"equation": "HfCp₂Me₂ → Hf(C₅H₅)₂Me* + Me*", "doubts": ["Some of these results are doubtful; see the notes after them."], "sort": "scission of its Hf–Me bond", "vibrations": "estimated", "notes_on_the_results": {"doubts": ["No barrier was found on the path to its product, so its rate is an upper limit.", "That nothing hinders its way from the gas is the learned potential's finding alone."]}}, "log10_rate_of_the_fastest_reaction_per_site_per_second": {"r²SCAN+rVV10": [4.1, 4.1], "rev-vdW-DF2": [4.1, 2.0, -1.0], "optB88-vdW": [3.5, -0.3, -2.9]}}}, "comparison": {"about": "These are calculated steps on ideal slabs, and no forecast of whether or where a film grows, even where the methods agree. A rule that we built on such steps called 22 of 50 published cases of selective deposition rightly (44%), where always saying “no selectivity” gets 25. What follows comes from the same states as the rates above. The precursor's uptake is how often an empty site gains it for at least a second. Where the bound molecule stays that long, every collision is assumed to count, less any that a calculated saddle before that state turns back. Otherwise it's the collisions times the chance of its likeliest reaction that leaves its central atom there. It has a range where a product can fall back or carry that atom off, or where the whole molecule, if it ignored its neighbours, would fill most sites but leaves within a second, as the further step that uses that state up takes a second or no time. Where r²SCAN+rVV10 has a by-product leave within that second, its calculated exit is the further step, and gives no range. By our own criterion the inhibitor stays where a lone molecule takes the layer's form within 100 s at 100 Pa, and then can't return to the gas within a second. A form that loses an H to a metal, or an acidic one to a bare metallic nitride's N or a metal's adsorbed O (whose hop to the metal is assumed), stays instead unless it's over 0.2 eV uphill in free energy, with that H adsorbed or gone as H₂ at 0.1 Pa, and always where we lack the H's energy. The layer is then taken to be complete, unless heat removes one of its molecules, or takes one over the top of a scission on a metal (other than a β hydrogen's), within a second, which may only thin it, and the precursor then has no rate. Nor has it where a form that wouldn't last crosses such a top, or loses one of two fragments other than H, sooner than it returns to the gas. Otherwise, where no form stays the surface is taken to be clean, though a few molecules may still break there, and where only another form does, whose layer wasn't calculated, the precursor has no rate. A layer is full by our own cut-off on what a further molecule gains, and a missing molecule's site is as it was before the inhibitor came. Further bonds, cross-links and reactions of a molecule's leftover ligands are left out, and only a few sorts of loss were searched. A form that has given off a by-product is assumed not to return, though on a hydroxylated oxide it might, by taking a neighbouring OH's proton.", "the_inhibitor's_fate": {"W(110)": {"note": "These leave out a possible way of decomposing, which wasn't searched.", "r²SCAN+rVV10": ["thins or decomposes", "thins or decomposes", "thins or decomposes"], "rev-vdW-DF2": ["thins or decomposes", "thins or decomposes", "thins or decomposes"], "optB88-vdW": ["thins or decomposes", "thins or decomposes", "thins or decomposes"]}, "Si₃N₄": {"r²SCAN+rVV10": ["reacts too slowly to stay", "reacts too slowly to stay", "reacts too slowly to stay"], "rev-vdW-DF2": ["reacts too slowly to stay", "reacts too slowly to stay", "reacts too slowly to stay"], "optB88-vdW": ["reacts too slowly to stay", "reacts too slowly to stay", "reacts too slowly to stay"], "HSE06-D3(BJ)": ["reacts too slowly to stay", "reacts too slowly to stay", "reacts too slowly to stay"], "ωB97M-V": ["reacts too slowly to stay", "reacts too slowly to stay", "reacts too slowly to stay"]}}, "log10_of_the_precursor's_uptake_on_W(110)_over_that_on_Si₃N₄": {"without the inhibitor": {"r²SCAN+rVV10": [8.1, 7.9, 7.7], "rev-vdW-DF2": [9.5, 9.0, 8.7], "optB88-vdW": [7.0, 7.0, 7.0], "spread": [2.5, 2.0, 1.7]}}, "at_250_C": {"the inhibitor": "By r²SCAN+rVV10, on W(110) the inhibitor thins or decomposes, and on Si₃N₄ it reacts too slowly to stay. On W(110) heat breaks up a better-held molecule of the layer in very roughly 10^-11 s (C₅H₁₄NSi* → CH₂* + C₄H₁₂NSi*, -0.3 eV), though its fragments may rejoin. What that leaves can differ from the calculated gap. On W(110) H₂O removes a better-held molecule of the layer in about 10^1 s (C₅H₁₄NSi* + H₂O → SiMe₃(NMe₂) + OH*, +0.4 eV), which may only thin it, as it's crowded. What that leaves can differ from the calculated gap.", "without the inhibitor": "By r²SCAN+rVV10, on W(110) the precursor binds by 4.4 eV and stays, and is assumed to be taken up at every collision, which is an upper limit, as any barrier on its way in is left out. On W(110) its bound state already has a bond far longer than in the gas, and so is partly reacted. On Si₃N₄ the precursor is taken up by reacting (N–H* + HfCp₂Me₂ → N–Hf(C₅H₅)₂Me* + CH₄), at about 10^-4 s⁻¹. Its calculated uptake is at least tenfold faster on W(110) by all 3 methods."}}, "run_times": {"about": "Measured hours of all the calculations that this pair draws on, most of which other records share. A card is a GPU.", "programs": ["dft", "dft", "PET-MAD-S 1.6.0", "simple-dftd3 1.7"], "r²SCAN+rVV10": {"core_hours": 1590.34, "card_hours": 0.45}, "rev-vdW-DF2": {"core_hours": 102.71}, "optB88-vdW": {"core_hours": 102.74}, "HSE06-D3(BJ)": {"core_hours": 0.28, "card_hours": 0.09}, "ωB97M-V": {"core_hours": 0.73, "card_hours": 0.2}, "searches, and other runs": {"core_hours": 389.76, "card_hours": 0.19}}}